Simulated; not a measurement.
{"formula": "ScRhIn2", "space_group": "I4/mmm", "property": "plasma frequency and Fermi velocity", "method": {"name": "r²SCAN", "program": "The DFT code and BoltzTraP2 26.3.1", "known_error": "In our tests on 28 metals, its plasma frequencies missed the measured ones by 13% in the median and were mostly too high, most of all in the magnets Fe and FeSn, at 1.7 and 2.6 times the measured."}, "notes": ["BoltzTraP2 interpolated the bands from 335 irreducible k-points. The sums over the Fermi surface are at 300 K, without spin–orbit coupling. The plasma frequency is Drude's, unscreened. All electrons are taken to have one mean free path λ, which isn't calculated. Correlations that make electrons heavier are left out."], "values": {"plasma_frequency_eV": 4.43, "rms_fermi_velocity_1e5_m_per_s": 5.73, "resistivity_times_mean_free_path_1e-16_ohm_m2": 15.4, "lowest_plasma_frequency_eV": 4.28, "highest_plasma_frequency_eV": 4.72, "resistivity_times_mean_free_path_along_best_axis_1e-16_ohm_m2": 12.9, "resistivity_times_mean_free_path_along_worst_axis_1e-16_ohm_m2": 17.1}, "structure": {"cell": {"a": 4.381, "c": 16.409}, "sites": [["Sc", "4e", 0, 0, 0.1438], ["Rh", "4d", 0, 0.5, 0.25], ["In", "4c", 0, 0.5, 0], ["In", "4e", 0, 0, 0.352]], "relaxed_in": "r²SCAN", "starting_structure": "a calculated one from the Alexandria database"}, "ground_state": {"method": "r²SCAN", "program": "dft", "energy_above_hull_meV_per_atom": 44, "magnetic_order": "none"}, "notes_on_the_results": {"notes": ["The plasma frequency is 4.28 eV in the ab plane and 4.72 along c, with a root mean square of 4.43. On their own k-mesh, these sums have 0.45 states per eV and atom at the Fermi level.", "The resistivity times λ is 17.1 × 10⁻¹⁶ Ω m² in the ab plane and 12.9 along c, with a harmonic mean of 15.4."]}, "run_times": {"this_property": ["r²SCAN single point with band energies (8 atoms, 400 k-points, bands at 60 k-points): 15 s on 4 vCPUs (AMD EPYC).", "r²SCAN single point with band energies, 4 runs (8 atoms, 400 k-points): from 9 s (bands at 157 k-points) to 16 s (bands at 320 k-points) on 16 vCPUs, summing to 51 s.", "BoltzTraP2, band interpolation and Boltzmann transport, 3 runs (8 atoms, 5 bands): from 6 s (60 irreducible k-points) to 11 s (335 irreducible k-points) on 4 vCPUs (AMD EPYC), summing to 26 s.", "Together these used 16 vCPU-minutes."]}}